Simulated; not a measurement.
{"formula": "La3Sn", "space_group": "Pm-3m", "property": "plasma frequency and Fermi velocity", "method": {"name": "r²SCAN", "program": "The DFT code and BoltzTraP2 26.3.1", "known_error": "In our tests on 28 metals, its plasma frequencies missed the measured ones by 13% in the median and were mostly too high, most of all in the magnets Fe and FeSn, at 1.7 and 2.6 times the measured."}, "notes": ["BoltzTraP2 interpolated the bands from 70 irreducible k-points. The sums over the Fermi surface are at 300 K, without spin–orbit coupling. The plasma frequency is Drude's, unscreened. All electrons are taken to have one mean free path λ, which isn't calculated. Correlations that make electrons heavier are left out.", "These are the figures of the magnetic order that is given, and can change much with that order."], "caution": "The crystal's structure or ground state is in some doubt; see the notes after the results.", "structure": {"cell": {"a": 5.047}, "sites": [["La", "3c", 0, 0.5, 0.5], ["Sn", "1a", 0, 0, 0]], "relaxed_in": "r²SCAN", "starting_structure": "a calculated one from the Materials Project"}, "values": {"plasma_frequency_eV": 4.01, "rms_fermi_velocity_1e5_m_per_s": 3.92, "resistivity_times_mean_free_path_1e-16_ohm_m2": 12.8, "spin_polarisation_of_current_percent": -11}, "ground_state": {"method": "r²SCAN", "program": "dft", "energy_above_hull_meV_per_atom": 0, "magnetic_order": "ferromagnetic", "kind_of_order_is_decided_in_this_method": false}, "notes_on_the_results": {"notes": ["The mean plasma frequency is 2.67 eV for the majority spin and 2.98 eV for the minority spin, which add in squares. In these sums the two spins have 0.60 and 0.68 states per eV and atom, with root-mean-square velocities of 3.81 and 4.02 × 10⁵ m/s. With one relaxation time, the current's spin polarisation is 11%, in favour of the minority spin.", "The remaining notes are on the crystal's structure and ground state.", "Learned potentials relaxed some other structures of this formula and put them higher, and DFT didn't calculate them, so one may still be lower.", "The magnetic order is undecided, since the lowest states are too close to rank with confidence. DFT often gives a metal weak moments that the real one lacks, so this one's may not be real."]}, "run_times": {"this_property": ["r²SCAN single point with band energies, 2 runs (4 atoms, 13×13×13 k-mesh, spin-polarised): 21 s (bands at 35 k-points) and 23 s (bands at 70 k-points) on 4 vCPUs (AMD EPYC).", "r²SCAN single point with band energies (4 atoms, 13×13×13 k-mesh, bands at 320 k-points, spin-polarised): 11 s on 16 vCPUs (AMD EPYC).", "BoltzTraP2, band interpolation and Boltzmann transport, 2 runs (4 atoms, 12 bands): 6 s (70 irreducible k-points) and 7 s (35 irreducible k-points) on 4 vCPUs (Intel Xeon).", "Together these used 6.7 vCPU-minutes."]}}